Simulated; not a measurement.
{"formula": "PtTeICl", "space_group": "P2_1/m", "property": "orbital make-up of the electronic states", "method": {"name": "r²SCAN+rVV10, with Löwdin's projections of the states", "program": "our DFT code", "known_error": "In our tests on 61 crystals, our DFT code and VASP agreed within 0.05 eV on a centre and 1 point on a share nine times in ten, but another choice of orbitals often changes a share by 10 to 60% of itself, and typically moves a centre by 0.1 eV, or by 0.3 for an early metal's d and 0.7 for a metal's p."}, "notes": ["Our DFT code projects the states on free atoms' orbitals, made orthogonal by Löwdin's method, and our own script averages over energy, so counts and shares are approximate.", "A shell's centre is the mean energy of the middle 80% of its filled states, over all its element's atoms, and its marks are the means around their 10% and 90% points. Its count includes its share of the bonds, so a formally empty shell has one too.", "The shares of the highest filled and the lowest empty state are means over any states that are degenerate with them. Those within 0.3 eV can differ, since a flatter band nearby can outweigh that state.", "The rest of the states lies in shells that aren't named, such as most elements' outer s, or in no orbital, as between the atoms. Most metals' empty p shells aren't projected on, so their neighbours' counts and shares take in part of that weight.", "These states are calculated without spin–orbit coupling, which would split I 5p, Pt 5d and Te 5p."], "caution": "The crystal's structure or ground state is in some doubt; see the notes after the results.", "structure": {"cell": {"a": 7, "b": 3.962, "c": 7.857, "beta": 107.7}, "sites": [["Pt", "2e", 0.2468, 0.25, 0.0097], ["Te", "2e", 0.9795, 0.25, 0.1804], ["I", "2e", 0.4938, 0.25, 0.793], ["Cl", "2e", 0.8086, 0.25, 0.5577]], "relaxed_in": "r²SCAN+rVV10", "starting_structure": "a calculated one, made by putting other elements into a structure from the Materials Project or the Crystallography Open Database and relaxing it with the learned potential PET-OMat"}, "values": {"filled_shells": {"Pt 5d": {"electrons_per_atom": 8.8, "centre_eV": -3.78, "lower_mark_eV": -5.6, "upper_mark_eV": -2.0}, "Te 5s": {"electrons_per_atom": 1.9, "centre_eV": -11.66, "lower_mark_eV": -13.2, "upper_mark_eV": -4.7}, "Te 5p": {"electrons_per_atom": 3.6, "centre_eV": -4.18, "lower_mark_eV": null, "upper_mark_eV": -1.2}, "I 5p": {"electrons_per_atom": 5.0, "centre_eV": -3.56, "lower_mark_eV": -5.9, "upper_mark_eV": -1.0}, "Cl 3p": {"electrons_per_atom": 5.5, "centre_eV": -2.53, "lower_mark_eV": -4.7, "upper_mark_eV": -1.1}}, "shares_within_0.3_eV_of_the_valence_band_top_percent": {"I 5p": 38, "Cl 3p": 28, "Te 5p": 16, "Pt 5d": 11, "Te 5s": 4, "the rest": 4}, "shares_within_0.3_eV_of_the_conduction_band_bottom_percent": {"Te 5p": 40, "Pt 5d": 28, "I 5p": 18, "Cl 3p": 7, "the rest": 7}, "shares_of_the_highest_filled_state_percent": {"I 5p": 41, "Cl 3p": 30, "Te 5p": 12, "Pt 5d": 10, "Te 5s": 3, "the rest": 4}, "shares_of_the_lowest_empty_state_percent": {"Te 5p": 38, "Pt 5d": 32, "I 5p": 20, "Cl 3p": 3, "the rest": 7}}, "ground_state": {"method": "r²SCAN+rVV10", "program": "our DFT code", "energy_above_hull_meV_per_atom": 1, "magnetic_order": "none"}, "notes_on_the_results": {"notes": ["Part of Te 5p lies far down, among the s bands, which pull its lower mark down to −6.7 eV, so that isn't given as a value.", "Energies are from the valence-band top, and states are counted down to −12 eV, or −17 for Te 5s, Te 5p, I 5p and Cl 3p. A shell may have gaps between its marks, so its centre is a mean and needn't be a level. Weight in a distant band can pull a mark far out, and the centre too.", "The remaining notes are on the crystal's structure and ground state.", "The crystal's relaxation began in space group P-1 with 8 atoms in the primitive cell, and ended within 0.03 Å of the higher symmetry of space group P2_1/m.", "In r²SCAN+rVV10, a gap as narrow as this crystal's is often half the real one, or less."]}, "run_times": {"this_property": ["Our DFT code, r²SCAN+rVV10 single point with density of states (8 atoms, 160 k-points, 1,008-point k-mesh for the density of states): 77 s on 16 vCPUs (Intel Xeon)."]}}